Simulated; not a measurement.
{"formula": "In2O3", "space_group": "Ia-3", "property": "orbital make-up of the electronic states", "method": {"name": "r²SCAN, with Löwdin's projections of the states", "program": "our DFT code", "known_error": "In our tests on 61 crystals, our DFT code and VASP agreed within 0.05 eV on a centre and 1 point on a share nine times in ten, but another choice of orbitals often changes a share by 10 to 60% of itself, and typically moves a centre by 0.1 eV, or by 0.3 for an early metal's d and 0.7 for a metal's p."}, "notes": ["Our DFT code projects the states on free atoms' orbitals, made orthogonal by Löwdin's method, and our own script averages over energy, so counts and shares are approximate.", "A shell's centre is the mean energy of the middle 80% of its filled states, over all its element's atoms, and its marks are the means around their 10% and 90% points. Its count includes its share of the bonds, so a formally empty shell has one too.", "What a shell has below the lowest energy that is counted, as in the 2s bands of N, O and F, is left out, so its count can be short.", "Energies are from the valence-band top, and states are counted down to −12 eV, or −17 for In 5s. A shell may have gaps between its marks, so its centre is a mean and needn't be a level. Weight in a distant band can pull a mark far out, and the centre too.", "The shares of the highest filled and the lowest empty state are means over any states that are degenerate with them. Those within 0.3 eV can differ, since a flatter band nearby can outweigh that state.", "The rest of the states lies in shells that aren't named, such as most elements' outer s, or in no orbital, as between the atoms.", "These states are calculated without spin–orbit coupling, which would split In 5p.", "The remaining notes are on the crystal's structure and ground state.", "The gap of an oxide of Zn, Cd, In or tetravalent Sn in r²SCAN is often half the real one."], "values": {"filled_shells": {"In 5s": {"electrons_per_atom": 0.6, "centre_eV": -4.48, "lower_mark_eV": -5.2, "upper_mark_eV": -2.8}, "In 5p": {"electrons_per_atom": 0.7, "centre_eV": -2.67, "lower_mark_eV": -4.3, "upper_mark_eV": -1.2}, "O 2p": {"electrons_per_atom": 4.9, "centre_eV": -1.9, "lower_mark_eV": -4.4, "upper_mark_eV": -0.3}}, "shares_within_0.3_eV_of_the_valence_band_top_percent": {"O 2p": 95, "the rest": 4}, "shares_within_0.3_eV_of_the_conduction_band_bottom_percent": {"In 5s": 62, "O 2p": 7, "In 5p": 4, "the rest": 27}, "shares_of_the_highest_filled_state_percent": {"O 2p": 95, "the rest": 5}, "shares_of_the_lowest_empty_state_percent": {"In 5s": 70, "O 2p": 1, "In 5p": 1, "the rest": 29}}, "structure": {"cell": {"a": 10.158}, "sites": [["In", "8a", 0, 0, 0], ["In", "24d", 0.2839, 0, 0.25], ["O", "48e", 0.0954, 0.1401, 0.6321]], "relaxed_in": "r²SCAN", "starting_structure": "a measured one from the Crystallography Open Database"}, "ground_state": {"method": "r²SCAN", "program": "our DFT code", "energy_above_hull_meV_per_atom": 0, "magnetic_order": "none"}, "run_times": {"this_property": ["Our DFT code, r²SCAN single point with density of states (40 atoms, 4×4×4 k-mesh, 8×8×8 k-mesh for the density of states): 34 s on 16 vCPUs (AMD EPYC)."]}}